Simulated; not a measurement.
{"formula": "C6H11NO2", "space_group": "P-1", "property": "relaxed structure and formation energy", "method": {"name": "r²SCAN+rVV10", "program": "dft", "known_error": "On molecular and organic crystals with hydrogen in our tests, none with a Hubbard U, it put 14 formation energies 0.1 eV per atom below their measured enthalpies, and made volumes 5% too small, on average. Its competing phases and elements may have used any of our builds. Put on one zero, their energies agreed within 0.13 meV per atom in nine of ten, but about one magnetic run in fifty ended in another state."}, "notes": ["The hull is built from a list of measured and predicted phases of these elements, in the same method. Most of those were relaxed by a learned potential and then loosely by DFT, which in a few left the potential's cell as it was.", "The formation energy leaves out zero-point energy, which matters with so much hydrogen, and in our tests those of compounds rich in N–H bonds lay 0.06 to 0.19 eV per atom below their measured enthalpies.", "The cohesive energy is relative to free atoms, and not to free molecules.", "An organic compound can lie far above the hull and still keep, since its bonds change only over high barriers.", "The groups are judged by their atoms' distances, and leave out bonds to metals.", "A label such as C1 counts that element's sites, in the structure's order.", "The formation energy is relative to graphite, H₂ molecules, O₂ molecules and N₂ molecules.", "In a crystal of molecules, the gap in r²SCAN+rVV10 was typically 35 to 45% narrower than by G₀W₀ in our tests."], "values": {"formation_energy_eV_per_atom": -0.374, "energy_above_hull_meV_per_atom": 87, "cohesive_energy_eV_per_atom": 4.5, "band_gap_eV": 5.32, "gap_is_direct": true, "least_direct_gap_eV": 5.32, "density_g_per_cm3": 1.43, "volume_Å3_per_atom": 7.48, "magnetic_order": "none", "covalent_groups_of_non_metals_per_formula_unit": {"C6H11NO2": 1}, "dimensions_of_bonding": 0, "is_polar": false, "nearest_neighbours_Å": {"H–N": 1.04, "C–H": 1.09, "C–O": 1.26}, "neighbours": {"C1": "1 H at 1.09 Å and 3 C (2 at 1.53 and 1 at 1.54 Å)", "C2, C5 and C6": "2 H at 1.09 Å (107 to 108° apart) and 2 C at 1.53 to 1.55 Å (C–C–C 105 to 106°)", "C3": "1 H at 1.09 Å, 1 N at 1.48 Å and 2 C at 1.53 and 1.54 Å", "C4": "2 O at 1.26 and 1.27 Å (124° apart) and 1 C at 1.53 Å", "H1, H2, H4, H5, H6, H8, H9 and H11": "1 C at 1.09 Å", "H3 and H10": "1 N at 1.04 Å, facing 1 O at 1.77 to 1.84 Å (N–H···O 160 to 172°)", "H7": "1 N at 1.05 Å, facing 1 O at 1.67 Å (N–H···O 160°)", "O1 and O2": "1 C at 1.26 to 1.27 Å", "N": "3 H (2 at 1.04 and 1 at 1.05 Å) and 1 C at 1.48 Å"}, "lowest_mixture_of_other_formulas": [{"formula": "NH3·H2O", "space_group": "Pbca", "share_of_atoms": 0.35, "formation_energy_eV_per_atom": -0.675}, {"formula": "CH4", "space_group": "I-43m", "share_of_atoms": 0.25, "formation_energy_eV_per_atom": -0.258, "structure_is_from": "the Materials Project"}, {"formula": "C", "share_of_atoms": 0.25}, {"formula": "H2O", "space_group": "R-3", "share_of_atoms": 0.15, "formation_energy_eV_per_atom": -1.067, "structure_is_from": "the Materials Project"}], "energy_above_that_mixture_meV_per_atom": 87}, "measured": ["Measured at an unlisted temperature: a = 5.123 Å, b = 6.374 Å, c = 10.931 Å, α = 97.90°, β = 99.08° and γ = 110.49° (Crystal Growth & Design, 2005; COD 4505016). The relaxed volume is 7.3% smaller. In the measured cell, the relaxed fractional coordinates put every atom but H within 0.22 Å of its measured place, and every H within 0.39 Å. A measured place of H is often rough, above all where it was found with X-rays, which hardly see H and put it too near the atom that it is bonded to.", "Measured: volume 8.07 Å³/atom (293 K, diffraction)."], "structure": {"cell": {"a": 5.034, "b": 6.317, "c": 10.83, "alpha": 96.9, "beta": 102.04, "gamma": 114.11}, "sites": [["C", "2i", -0.027, 0.3009, 0.2633], ["C", "2i", 0.0593, 0.7992, 0.8777], ["C", "2i", 0.1194, 0.57, 0.2701], ["C", "2i", 0.1716, 0.2325, 0.3614], ["C", "2i", 0.2281, 0.375, 0.0925], ["C", "2i", 0.3551, 0.6104, 0.195], ["H", "2i", 0.0566, 0.3847, 0.7788], ["H", "2i", 0.0836, 0.9806, 0.8924], ["H", "2i", 0.1021, 0.6946, 0.4562], ["H", "2i", 0.1765, 0.3998, -0.0062], ["H", "2i", 0.2452, 0.7542, 0.7151], ["H", "2i", 0.2625, 0.8029, 0.9406], ["H", "2i", 0.3161, 0.9017, 0.389], ["H", "2i", 0.3939, 0.304, 0.1008], ["H", "2i", 0.3951, 0.7666, 0.1539], ["H", "2i", 0.4482, 0.7141, 0.4505], ["H", "2i", 0.43, 0.3554, 0.7371], ["O", "2i", 0.1886, 0.2913, 0.4799], ["O", "2i", 0.3092, 0.1244, 0.3209], ["N", "2i", 0.2567, 0.7277, 0.4019]], "relaxed_in": "r²SCAN+rVV10", "before_relaxation": {"source": "a measured one from the Crystallography Open Database", "space_group": "P-1", "cell": {"a": 5.123, "b": 6.374, "c": 10.931, "alpha": 97.9, "beta": 99.08, "gamma": 110.49}, "sites": [["C", "2i", 0.0024, 0.3104, 0.2737], ["C", "2i", 0.0224, 0.7958, 0.8644], ["C", "2i", 0.1399, 0.5673, 0.2732], ["C", "2i", 0.1894, 0.239, 0.3699], ["C", "2i", 0.2357, 0.3613, 0.0948], ["C", "2i", 0.3631, 0.5834, 0.1945], ["H", "2i", 0.0065, 0.3883, 0.7724], ["H", "2i", 0.021, 0.9487, 0.8712], ["H", "2i", 0.1291, 0.6942, 0.4461], ["H", "2i", 0.1773, 0.3909, 0.0122], ["H", "2i", 0.188, 0.7261, 0.7081], ["H", "2i", 0.1986, 0.8052, 0.9174], ["H", "2i", 0.3142, 0.8673, 0.3909], ["H", "2i", 0.3751, 0.2912, 0.0901], ["H", "2i", 0.3973, 0.7149, 0.1549], ["H", "2i", 0.4118, 0.6992, 0.4383], ["H", "2i", 0.4579, 0.4035, 0.7533], ["O", "2i", 0.1961, 0.2995, 0.4848], ["O", "2i", 0.3302, 0.1289, 0.3297], ["N", "2i", 0.2608, 0.7225, 0.3998]]}}, "notes_on_the_results": {"notes": ["DFT reaches this structure both by itself and after a learned potential has taken the relaxation's first steps. No distortion of lower symmetry was looked for, except any that an order of spins or orbitals brings, so the crystal may be unstable against one.", "Its volume ends 7% smaller than in the measured structure from which it began. The calculation leaves out thermal and zero-point expansion.", "The strongest bonds, judged by their lengths, form separate C₆H₁₁O₂N groups, and the shortest contact between those is H–O at 1.67 Å. Between atoms other than H it is O–N at 2.68 Å.", "Another structure of this formula, in space group Pnma, made of separate C₆H₁₁O₂N molecules whose atoms are bonded differently, lies 7 meV per atom above the crystal.", "The relaxed crystal is itself among the listed phases, and the Materials Project or the COD lists a sample in its space group.", "No moments survive from a start with parallel spins.", "The band gap is direct, at the zone-boundary point k = (0.5, 0, 0). The conduction bands are as low at a point near k = (−0.42, 0.11, 0.03), to within 0.01 eV. Here k is in the reciprocal axes of the conventional cell."]}, "run_times": {"relaxation_and_ground_state": ["The learned potential PET-MAD, first guess at the structure, which DFT may not use (40 atoms): 27 s on 4 vCPUs (AMD EPYC).", "r²SCAN+rVV10 single point, 2 runs (40 atoms, 30 k-points, spin-polarised): 8 s each on 16 vCPUs (AMD EPYC).", "r²SCAN+rVV10 relaxation, 5 runs (40 atoms): from 7 s (40 k-points, 2 steps) to 21 s (30 k-points, 14 steps) on 16 vCPUs (AMD EPYC), summing to 65 s.", "r²SCAN+rVV10 single point with band energies, 3 runs (40 atoms, 40 k-points): from 7 s (bands at 30 k-points) to 9 s (bands at 142 k-points) on 16 vCPUs (AMD EPYC), summing to 24 s.", "Together these used 30 vCPU-minutes."]}}